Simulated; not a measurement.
{"formula": "NaCoMnCl6", "space_group": "C2/c", "property": "relaxed structure and formation energy", "method": {"name": "r²SCAN+U (U = 2.3 eV on Co and 1.7 eV on Mn)", "program": "dft", "known_error": "On oxides and halides with a U in our tests, it missed measured formation enthalpies by 0.03 eV per atom and volumes by 1% on average. Its competing phases and elements may have used any of our builds. Put on one zero, their energies agreed within 0.13 meV per atom in nine of ten, but about one magnetic run in fifty ended in another state."}, "notes": ["A learned potential took the relaxation's first steps, and DFT finished it. No distortion of lower symmetry was looked for, except any that an order of spins or orbitals brings, so the crystal may be unstable against one.", "The hull is built from a list of measured and predicted phases of these elements, in the same method. Most of those were relaxed by a learned potential and then loosely by DFT, which in a few left the potential's cell as it was.", "The energies of the metals with a U, and of O₂, F₂ and Cl₂, each have a shift that is fitted to measured formation enthalpies.", "A label such as Cl1 counts that element's sites, in the structure's order.", "The formation energy is relative to bcc Na, Co's fitted energy, Mn's fitted energy and Cl₂'s fitted energy.", "Our list of phases has no other structure of this formula, so none was compared.", "In our tests on five chlorides and bromides, the gap in r²SCAN with a U was up to 1.5 eV too narrow.", "r²SCAN+U can choose the wrong magnetic order, or give one to a crystal that really has none."], "caution": "Some of these results are doubtful; see the notes after them.", "structure": {"cell": {"a": 6.445, "b": 10.575, "c": 12.248, "beta": 91.97}, "sites": [["Na", "4a", 0, 0, 0], ["Co", "4e", 0, 0.3188, 0.25], ["Mn", "4e", 0, 0.6614, 0.25], ["Cl", "8f", 0.1352, 0.4998, 0.8607], ["Cl", "8f", 0.1731, 0.1869, 0.8564], ["Cl", "8f", 0.1758, 0.1732, 0.3672]], "relaxed_in": "r²SCAN+U (U = 2.3 eV on Co and 1.7 eV on Mn)", "before_relaxation": {"source": "a calculated one from the Alexandria database", "space_group": "P-31c", "cell": {"a": 6.27, "c": 12.257}, "sites": [["Na", "2b", 0, 0, 0], ["Co", "2c", "1/3", "2/3", 0.25], ["Mn", "2d", "2/3", "1/3", 0.25], ["Cl", "12i", 0.0286, 0.381, 0.1422]]}}, "values": {"formation_energy_eV_per_atom": -1.365, "energy_above_hull_meV_per_atom": 12, "band_gap_eV": 0.71, "gap_is_direct": false, "least_direct_gap_eV": 0.77, "density_g_per_cm3": 2.78, "volume_Å3_per_atom": 23.17, "magnetic_order": "ferrimagnetic", "kind_of_order_is_decided_in_this_method": false, "net_moment_μB_per_formula_unit": 4.0, "dimensions_of_bonding": 3, "is_polar": false, "nearest_neighbours_Å": {"Mn–Cl": 2.33, "Co–Cl": 2.37, "Na–Cl": 2.72}, "neighbours": {"Na": "6 Cl (2 at 2.72, 2 at 2.86 and 2 at 2.89 Å) [NaCl₆ octahedron, angles 85 to 95°]", "Co": "6 Cl (2 at 2.37, 2 at 2.49 and 2 at 2.52 Å) [CoCl₆ octahedron, angles 79 to 99°]", "Mn": "6 Cl (4 at 2.33 and 2 at 2.58 Å) [MnCl₆ octahedron, uneven bonds, angles 84 to 94°]", "Cl1": "1 Mn at 2.33 Å, 1 Co at 2.49 Å (Mn–Cl–Co 97°) and 1 Na at 2.86 Å", "Cl2": "1 Mn at 2.33 Å, 1 Co at 2.52 Å (Mn–Cl–Co 97°) and 1 Na at 2.89 Å", "Cl3": "1 Co at 2.37 Å, 1 Mn at 2.58 Å and 1 Na at 2.72 Å"}, "shortest_distances_of_other_pairs_Å": {"Co–Mn": 3.62}, "lowest_mixture_of_other_formulas": [{"formula": "CoCl2", "space_group": "R-3m", "share_of_atoms": 0.333, "formation_energy_eV_per_atom": -1.074, "structure_is_from": "the Materials Project"}, {"formula": "MnCl3", "space_group": "P-1", "share_of_atoms": 0.333, "formation_energy_eV_per_atom": -1.249, "structure_is_by_analogy": true}, {"formula": "Na6MnCl8", "space_group": "Fm-3m", "share_of_atoms": 0.208, "formation_energy_eV_per_atom": -2.003, "structure_is_from": "the Materials Project"}, {"formula": "Na2MnCl6", "space_group": "P2_1/c", "share_of_atoms": 0.125, "formation_energy_eV_per_atom": -1.488, "structure_is_from": "Alexandria"}], "energy_above_that_mixture_meV_per_atom": 12}, "notes_on_the_results": {"notes": ["The crystal's relaxation began in space group P-31c with 18 atoms in the primitive cell, and didn't keep that symmetry.", "Through its 6 Cl, Na shares corners with 6 Co and 6 Mn. Through its 6 Cl, Co shares edges with 3 Mn, and corners with 6 Na. Through its 6 Cl, Mn shares edges with 3 Co, and corners with 6 Na.", "The magnetic order is undecided, since the lowest states are too close to rank with confidence.", "Occupations of the d shells' natural orbitals, out of 1 for each spin, with U = 2.3 eV on Co and 1.7 eV on Mn: Co, majority 1.00 × 4, 0.99 and minority 0.99 × 2, 0.15, 0.11, 0.04; Mn, majority 1.00 × 3, 0.99, 0.62 and minority 0.23, 0.15, 0.06, 0.05 × 2.", "The electrons with a U may settle in several states, and this is the lowest that a search found in this cell.", "The band gap is indirect, from Γ to a point near k = (0, 0.58, 0). Both edges of the gap belong to the majority spin. The least direct gap within one spin lies at a point near k = (0, 0.46, 0). Here k is in the reciprocal axes of the conventional cell."]}, "run_times": {"relaxation_and_ground_state": ["The learned potential PET-OMat, first guess at the structure, which DFT may not use (18 atoms): 12 s on 4 vCPUs (AMD EPYC).", "r²SCAN+U single point, 5 runs (18 atoms, spin-polarised): from 36 s (32 k-points) to 58 s (24 k-points) on 4 vCPUs (Intel Xeon), summing to 3.8 min.", "r²SCAN+U single point, 46 runs (spin-polarised): from 11 s (18 atoms, 48 k-points, light settings) to 1.9 min (36 atoms, 54 k-points) on 16 vCPUs (Intel Xeon), summing to 35 min.", "r²SCAN+U search for the lowest filling of the orbitals, 4 runs (spin-polarised, light settings): from 2.4 min (36 atoms, 4 k-points) to 29 min (18 atoms, 12 k-points) on 4 vCPUs (Intel Xeon), summing to 76 min.", "r²SCAN+U single point, 13 runs (18 atoms, spin-polarised): from 57 s (75 k-points, light settings) to 18 min (32 k-points) on 4 vCPUs (Intel Xeon), summing to 62 min.", "r²SCAN+U single point, 14 runs (spin-polarised): from 24 s (18 atoms, 108 k-points, light settings) to 12 min (36 atoms, 48 k-points, light settings) on 16 vCPUs (Intel Xeon), summing to 47 min.", "r²SCAN+U relaxation, 4 runs (18 atoms, spin-polarised): from 1.9 min (256 k-points, 2 steps) to 6.5 min (108 k-points, 9 steps) on 16 vCPUs (Intel Xeon), summing to 17 min.", "r²SCAN+U single point, with its SCF unconverged, 4 runs (18 atoms, 32 k-points, spin-polarised): 11 to 14 min each on 4 vCPUs (Intel Xeon), summing to 51 min.", "r²SCAN+U relaxation, 5 runs (spin-polarised): from 56 s (18 atoms, 48 k-points, 8 steps) to 5.4 min (36 atoms, 54 k-points, 8 steps) on 16 vCPUs (Intel Xeon), summing to 14 min.", "r²SCAN+U single point with band energies, 2 runs (18 atoms, 108 k-points, spin-polarised): 83 s (bands at 52 k-points) and 1.7 min (bands at 105 k-points) on 16 vCPUs (Intel Xeon).", "Together these used 44 vCPU-hours."]}}